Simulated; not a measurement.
{"formula": "Y2IrSn6", "space_group": "Cmmm", "property": "relaxed structure and formation energy", "method": {"name": "r²SCAN", "program": "dft", "known_error": "On alloys and other crystals with few anions or none in our tests, it missed measured formation enthalpies by 0.05 eV per atom and volumes by 1.5% on average. Its competing phases and elements may have used any of our builds. Put on one zero, their energies agreed within 0.13 meV per atom in nine of ten, but about one magnetic run in fifty ended in another state."}, "notes": ["A learned potential took the relaxation's first steps, and DFT finished it. No distortion of lower symmetry was looked for, except any that an order of spins or orbitals brings, so the crystal may be unstable against one.", "The values with spin–orbit coupling rest on a further run, with no atom moved. All the others leave it out.", "The hull is built from a list of measured and predicted phases of these elements, in the same method. Most of those were relaxed by a learned potential and then loosely by DFT, which in a few left the potential's cell as it was.", "In our tests the cohesive energies of 22 transition metals missed by 0.4 eV per atom on average, and a compound carries its elements' errors in proportion.", "The states at the Fermi level are averaged over about 0.1 eV.", "A label such as Sn1 counts that element's sites, in the structure's order.", "The formation energy is relative to hcp Y (ferromagnetic in r²SCAN, unlike the real metal; the moments lower that metal by about 40 meV per Y atom), fcc Ir and grey Sn.", "Our list of phases has no other structure of this formula, so none was compared.", "r²SCAN puts grey tin, the reference for Sn, about 0.1 eV per atom too far below white tin, the metal (against the real difference in Mehl et al., arXiv:2010.07168). So a metal's formation energy can be about 0.1 eV too high for each Sn atom, as our fit to measured intermetallics also finds, with a wide scatter. That changes its energy above the hull only where elemental Sn is a competing phase."], "values": {"formation_energy_eV_per_atom": -0.516, "energy_above_hull_meV_per_atom": 46, "cohesive_energy_eV_per_atom": 4.4, "band_gap_eV": 0.0, "states_at_fermi_level_per_eV_per_atom": 0.39, "unenhanced_sommerfeld_coefficient_mJ_per_K2_per_mol_of_atoms": 0.93, "density_g_per_cm3": 8.0, "volume_Å3_per_atom": 24.95, "magnetic_order": "none", "formation_energy_with_spin_orbit_eV_per_atom": -0.512, "band_gap_with_spin_orbit_eV": 0.0, "states_at_fermi_level_with_spin_orbit_per_eV_per_atom": 0.39, "dimensions_of_bonding": 3, "is_polar": false, "nearest_neighbours_Å": {"Ir–Sn": 2.73, "Sn–Sn": 2.94, "Y–Sn": 3.19}, "neighbours": {"Y": "10 Sn (4 at 3.19, 4 at 3.32 and 2 at 3.48 Å)", "Ir": "8 Sn (4 at 2.73 and 4 at 2.75 Å) [cube]", "Sn1": "2 Ir at 2.75 Å (108° apart), 5 Sn (4 at 3.11 and 1 at 3.23 Å) and 2 Y at 3.32 Å", "Sn2": "2 Ir at 2.73 Å (105° apart), 5 Sn (4 at 3.11 and 1 at 3.32 Å) and 2 Y at 3.32 Å", "Sn3": "2 Sn at 2.94 Å and 6 Y (4 at 3.19 and 2 at 3.48 Å)"}, "lowest_mixture_of_other_formulas": [{"formula": "Y7Ir6Sn23", "space_group": "P-3m1", "share_of_atoms": 0.667, "formation_energy_eV_per_atom": -0.576, "structure_is_by_analogy": true}, {"formula": "Y2Sn5", "space_group": "Pmmn", "share_of_atoms": 0.324, "formation_energy_eV_per_atom": -0.549, "structure_is_by_analogy": true}, {"formula": "Sn", "share_of_atoms": 0.009}], "energy_above_that_mixture_meV_per_atom": 46}, "structure": {"cell": {"a": 4.346, "b": 23.226, "c": 4.45}, "sites": [["Y", "4i", 0, 0.1774, 0], ["Ir", "2c", 0.5, 0, 0.5], ["Sn", "4i", 0, 0.4305, 0], ["Sn", "4j", 0, 0.0714, 0.5], ["Sn", "4j", 0, 0.2928, 0.5]], "relaxed_in": "r²SCAN", "before_relaxation": {"source": "a calculated one, made by putting other elements into a structure from the Materials Project or the Crystallography Open Database and relaxing it with the learned potential PET-OMat", "space_group": "Cmmm", "cell": {"a": 4.4, "b": 23.006, "c": 4.487}, "sites": [["Y", "4i", 0, 0.1797, 0], ["Ir", "2c", 0.5, 0, 0.5], ["Sn", "4i", 0, 0.4291, 0], ["Sn", "4j", 0, 0.0724, 0.5], ["Sn", "4j", 0, 0.2945, 0.5]]}}, "notes_on_the_results": {"notes": ["No lower state came from starting with parallel spins."]}, "run_times": {"relaxation_and_ground_state": ["The learned potential PET-MAD, first guess at the structure, which DFT may not use (9 atoms): 10 s on 4 vCPUs (AMD EPYC).", "r²SCAN single point, 5 runs (9 atoms): from 12 s (48 k-points, spin-polarised) to 30 s (160 k-points, spin-polarised, light settings) on 4 vCPUs, summing to 1.8 min.", "r²SCAN relaxation, 2 runs (9 atoms): 13 s (480 k-points, 4 steps) and 16 s (243 k-points, 6 steps) on 16 vCPUs (AMD EPYC).", "r²SCAN single point with band energies (9 atoms, 243 k-points, bands at 198 k-points): 10 s on 16 vCPUs (AMD EPYC).", "r²SCAN single point with density of states (9 atoms, 100 k-points, 800-point k-mesh for the density of states): 11 s on 16 vCPUs (AMD EPYC).", "r²SCAN+SOC single point with density of states (9 atoms, 100 k-points, 800-point k-mesh for the density of states): 32 s on 16 vCPUs (AMD EPYC).", "Together these used 30 vCPU-minutes."]}}